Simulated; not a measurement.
{"formula": "Al(OH)3", "space_group": "P2_12_12_1", "property": "Seebeck coefficient against doping and temperature", "of": {"carriers": "holes"}, "method": {"name": "Boltzmann equation at a constant relaxation time, on HSE06's bands with spin–orbit coupling, as our own script fitted them to its levels and r²SCAN's", "program": "The DFT code and BoltzTraP2 26.3.1", "known_error": "In our only tests with gaps over 1 eV in r²SCAN, on three oxides and TiCoSb, whose gaps reach 2.2 eV, it fell short of all 14 measured coefficients, typically by a third."}, "notes": ["BoltzTraP2 interpolated the bands from 130 k-points that symmetry leaves distinct, and misses further points near the edges by about 2 meV.", "Each mass is that of one parabolic band with as many holes and the same conductivity or Seebeck coefficient.", "The values without an axis are for grains of all orientations side by side.", "While one sign of carrier conducts, the coefficient depends on how the relaxation time changes with energy, and not on its length. The second set of values has scattering in proportion to the density of states, which in doped crystals missed measurements by more, nearly always falling short, and sometimes had the wrong sign.", "Doping only moves the Fermi level in the static crystal's bands, which is crude at 10²¹ per cm³. Phonon drag and polarons are left out, and whether the crystal can be so doped or so heated isn't calculated.", "The remaining notes are on the crystal's structure and ground state.", "The gap in r²SCAN is typically 20 to 30% too narrow, by our tests."], "caution": "Some of these results are doubtful; see the notes after them.", "structure": {"cell": {"a": 5.055, "b": 5.12, "c": 7.238}, "sites": [["Al", "4a", 0.2477, -0.0002, 0.4995], ["O", "4a", 0.07, 0.3163, 0.4373], ["O", "4a", 0.0826, 0.3194, 0.0569], ["O", "4a", 0.1352, 0.0357, 0.75], ["H", "4a", 0.0362, 0.1987, 0.7531], ["H", "4a", 0.0779, 0.3294, 0.3017], ["H", "4a", 0.2112, 0.4556, 0.0222]], "relaxed_in": "r²SCAN", "starting_structure": "a calculated one from the Materials Project"}, "values": {"net_doping_per_cm3": [1e+18, 1e+19, 1e+20, 1e+21], "seebeck_coefficient_microvolt_per_K": {"300 K": [798, 600, 403, 215], "600 K": [875, 676, 478, 281], "900 K": [912, 714, 515, 318]}, "seebeck_coefficient_with_scattering_by_density_of_states_microvolt_per_K": {"300 K": [650, 452, 258, 99], "600 K": [804, 606, 409, 224], "900 K": [883, 684, 487, 295]}, "seebeck_coefficient_by_axis_microvolt_per_K": {"a": {"300 K": [803, 605, 407, 215], "600 K": [858, 660, 462, 263], "900 K": [887, 689, 490, 292]}, "b": {"300 K": [816, 618, 422, 239], "600 K": [902, 704, 506, 309], "900 K": [929, 731, 532, 334]}, "c": {"300 K": [761, 564, 368, 190], "600 K": [904, 706, 508, 317], "900 K": [963, 765, 567, 371]}}, "conductivity_over_relaxation_time_1e18_per_ohm_m_s": {"300 K": [0.0039, 0.039, 0.39, 3.5], "600 K": [0.0025, 0.025, 0.25, 2.4], "900 K": [0.002, 0.02, 0.2, 2.0]}, "conductivity_over_relaxation_time_by_axis_1e18_per_ohm_m_s": {"a": {"300 K": [0.0078, 0.078, 0.78, 7.1], "600 K": [0.0047, 0.047, 0.47, 4.5], "900 K": [0.0035, 0.035, 0.35, 3.3]}, "b": {"300 K": [0.002, 0.02, 0.2, 1.8], "600 K": [0.0016, 0.016, 0.16, 1.5], "900 K": [0.0014, 0.014, 0.14, 1.4]}, "c": {"300 K": [0.002, 0.02, 0.19, 1.6], "600 K": [0.0012, 0.012, 0.12, 1.2], "900 K": [0.0012, 0.012, 0.12, 1.2]}}, "fermi_level_below_the_valence_band_top_eV": {"300 K": [-0.17, -0.11, -0.05, 0.02], "600 K": [-0.41, -0.29, -0.17, -0.05], "900 K": [-0.67, -0.49, -0.31, -0.13]}, "conductivity_mass_in_electron_masses": {"300 K": [7.2, 7.2, 7.3, 8.1], "600 K": [11, 11, 11, 12], "900 K": [14, 14, 14, 14]}, "seebeck_mass_in_electron_masses": {"300 K": [11, 11, 11, 11], "600 K": [9.6, 9.6, 9.6, 9.4], "900 K": [8.5, 8.5, 8.5, 8.4]}, "highest_power_factor_over_relaxation_time_1e10_W_per_m_K2_s": {"300 K": 16, "600 K": 19, "900 K": 20}, "doping_at_that_power_factor_per_cm3": {"300 K": 1e+21, "600 K": 1e+21, "900 K": 1e+21}, "seebeck_coefficient_at_that_power_factor_microvolt_per_K": {"300 K": 215, "600 K": 281, "900 K": 318}, "gap_of_these_bands_eV": 7.88}, "ground_state": {"method": "r²SCAN", "program": "dft", "energy_above_hull_meV_per_atom": 0, "magnetic_order": "none"}, "notes_on_the_results": {"notes": ["The holes are so heavy that they may hop rather than move in bands, which the calculation assumes.", "The bands are r²SCAN's, corrected by a fit to HSE06's own levels at 44 k-points. Near the edges the fit misses a point that is left out of it by about 4 meV, on average.", "The bands have a gap of 7.88 eV, against a gap of 6.70 eV in r²SCAN with spin–orbit coupling.", "Within 0.3 eV of their top, the valence bands have maxima at a point near k = (0, 0.21, 0) (2 valleys, in one spin–orbit branch), at a point near k = (0.03, 0.22, 0) (2 valleys, shared by 3 bands of one spin, 0.03 eV lower), at the zone-boundary point k = (0.5, 0, 0.5) (one valley, 0.08 eV lower), at Γ (one valley, 0.10 eV lower) and further off at other points. Here k is in the reciprocal axes of the conventional cell. Valleys with a barrier of under 15 meV between them count as one. Where the coupling parts the spins, a valley that is named for a point may lie beside it.", "The highest power factor is sought among the dopings of 10¹⁷ to 10²¹ per cm³ that give the coefficient the carriers' own sign, and leave the Fermi level within 0.5 eV of the gap. At 300, 600 and 900 K it is still rising at one of those limits."]}, "run_times": {"this_property": ["r²SCAN+SOC single point with band energies, 4 runs (28 atoms, 72 k-points): from 13 s (bands at 27 k-points) to 55 s (bands at 50 k-points) on 16 vCPUs, summing to 1.9 min.", "Gaussian-process model of a hybrid's correction to the bands, 3 runs: 1 to 2 s each on 4 vCPUs (AMD EPYC), summing to 5 s.", "HSE06+SOC single point with band energies, 2 runs (28 atoms, 24 k-points, light settings): 94 s (bands at 19 k-points) and 3.5 min (bands at 15 k-points) on 16 vCPUs.", "BoltzTraP2, band interpolation and Boltzmann transport (28 atoms, 24 bands, 130 irreducible k-points): 11 s on 4 vCPUs (AMD EPYC).", "BoltzTraP2, band interpolation and search for valleys (28 atoms, 24 bands, 130 irreducible k-points): 3 s on 4 vCPUs (AMD EPYC).", "Together these used 1.9 vCPU-hours."]}}